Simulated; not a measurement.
{"series": "Permittivity and gap: perovskite AScO₃, as a (001) film at +2% biaxial strain", "what_changes": "A", "about": "These values are gathered from the members' own records, and the series may have further members that aren't given here. A pair of members is compared in the methods that have both. The methods disagree on it if two put it in opposite orders, each by more than any stated margin, and it's otherwise too close to tell if one is within that margin. Signs are counted likewise. A percentage is null where the mean size is within the margin. Agreement between methods doesn't show that they're right.", "quantities": [{"quantity": "1000 over the static permittivity normal to the film", "methods_and_checks": ["DFT in VASP at 0 K, in small ordered cells, from structures that the learned potential PET-MAD proposed. Each functional has its own relaxations. A ferroelectric cell's permittivity is that of one frozen domain. So a dopant or strain that makes it more polar can lower it here, and yet raise it at room temperature, by bringing the Curie point nearer. No such permittivity has a check against measurements. Of the checks against measurements that bear on such cells, r²SCAN+rVV10 passed 2 and missed 1, as the members' records say."], "members": [{"member": "Gd", "r²SCAN+rVV10": 46.0, "PBEsol": 44.6, "LDA": 47.1}, {"member": "La", "r²SCAN+rVV10": 35.2, "PBEsol": 34.0, "LDA": 35.7}], "agreement": {"margin": 0.5, "all methods": {"on_each_member's_sign": {"agree": 2, "disagree": 0}, "on_each_pair's_order": {"agree": 1, "disagree": 0}}, "PBEsol against r²SCAN+rVV10": {"on_each_member's_sign": {"agree": 2, "disagree": 0}, "on_each_pair's_order": {"agree": 1, "disagree": 0}, "mean_difference": -1.3, "mean_absolute_difference_as_percent_of_the_mean_size": 3.2, "mean_absolute_difference_in_changes_between_members_as_percent_of_their_mean_size": 1.9}, "LDA against r²SCAN+rVV10": {"on_each_member's_sign": {"agree": 2, "disagree": 0}, "on_each_pair's_order": {"agree": 1, "disagree": 0}, "mean_difference": 0.8, "mean_absolute_difference_as_percent_of_the_mean_size": 2.0, "mean_absolute_difference_in_changes_between_members_as_percent_of_their_mean_size": 5.6}}}, {"quantity": "1000 over the mean static permittivity", "methods_and_checks": ["DFT in VASP at 0 K, in small ordered cells, from structures that the learned potential PET-MAD proposed. Each functional has its own relaxations. A ferroelectric cell's permittivity is that of one frozen domain. So a dopant or strain that makes it more polar can lower it here, and yet raise it at room temperature, by bringing the Curie point nearer. No such permittivity has a check against measurements. Of the checks against measurements that bear on such cells, r²SCAN+rVV10 passed 2 and missed 1, as the members' records say."], "members": [{"member": "Gd", "r²SCAN+rVV10": 37.2, "PBEsol": 35.7, "LDA": 38.6}, {"member": "La", "r²SCAN+rVV10": 29.7, "PBEsol": 27.9, "LDA": 29.6}], "agreement": {"margin": 0.5, "all methods": {"on_each_member's_sign": {"agree": 2, "disagree": 0}, "on_each_pair's_order": {"agree": 1, "disagree": 0}}, "PBEsol against r²SCAN+rVV10": {"on_each_member's_sign": {"agree": 2, "disagree": 0}, "on_each_pair's_order": {"agree": 1, "disagree": 0}, "mean_difference": -1.65, "mean_absolute_difference_as_percent_of_the_mean_size": 4.9, "mean_absolute_difference_in_changes_between_members_as_percent_of_their_mean_size": 4.0}, "LDA against r²SCAN+rVV10": {"on_each_member's_sign": {"agree": 2, "disagree": 0}, "on_each_pair's_order": {"agree": 1, "disagree": 0}, "mean_difference": 0.65, "mean_absolute_difference_as_percent_of_the_mean_size": 2.2, "mean_absolute_difference_in_changes_between_members_as_percent_of_their_mean_size": 20.0}}}, {"quantity": "the permittivity between fields of ±1 MV/cm normal to the film", "methods_and_checks": ["DFT in VASP at 0 K, in small ordered cells, from structures that the learned potential PET-MAD proposed. Each functional has its own relaxations. For such cells it has no check against measurements."], "members": [{"member": "Gd", "r²SCAN+rVV10": 21.8, "PBEsol": 22.4, "LDA": 21.2}, {"member": "La", "r²SCAN+rVV10": 28.2, "PBEsol": 29.7, "LDA": 28.1}], "agreement": {"margin": 0.8, "all methods": {"on_each_member's_sign": {"agree": 2, "disagree": 0}, "on_each_pair's_order": {"agree": 1, "disagree": 0}}, "PBEsol against r²SCAN+rVV10": {"on_each_member's_sign": {"agree": 2, "disagree": 0}, "on_each_pair's_order": {"agree": 1, "disagree": 0}, "mean_difference": 1.05, "mean_absolute_difference_as_percent_of_the_mean_size": 4.2, "mean_absolute_difference_in_changes_between_members_as_percent_of_their_mean_size": 14.1}, "LDA against r²SCAN+rVV10": {"on_each_member's_sign": {"agree": 2, "disagree": 0}, "on_each_pair's_order": {"agree": 1, "disagree": 0}, "mean_difference": -0.35, "mean_absolute_difference_as_percent_of_the_mean_size": 1.4, "mean_absolute_difference_in_changes_between_members_as_percent_of_their_mean_size": 7.8}}}, {"quantity": "the gap, in eV", "methods_and_checks": ["DFT in VASP at 0 K, in small ordered cells, from structures that the learned potential PET-MAD proposed. Each functional has its own relaxations, but for the hybrids and any G₀W₀, which are on the r²SCAN+rVV10 structures. Of the checks against measurements that bear on such cells, HSE06 passed 1 and missed none, as the members' records say."], "members": [{"member": "Gd", "r²SCAN+rVV10": 5.02, "PBEsol": 4.47, "LDA": 4.47, "HSE06": 6.29, "dielectric-dependent hybrid": 6.6}, {"member": "La", "r²SCAN+rVV10": 4.46, "PBEsol": 3.9, "LDA": 3.86, "HSE06": 5.82, "dielectric-dependent hybrid": 6.01}], "agreement": {"margin": 0.02, "all methods": {"on_each_member's_sign": {"agree": 2, "disagree": 0}, "on_each_pair's_order": {"agree": 1, "disagree": 0}}, "PBEsol against r²SCAN+rVV10": {"on_each_member's_sign": {"agree": 2, "disagree": 0}, "on_each_pair's_order": {"agree": 1, "disagree": 0}, "mean_difference": -0.555, "mean_absolute_difference_as_percent_of_the_mean_size": 11.7, "mean_absolute_difference_in_changes_between_members_as_percent_of_their_mean_size": 1.8}, "LDA against r²SCAN+rVV10": {"on_each_member's_sign": {"agree": 2, "disagree": 0}, "on_each_pair's_order": {"agree": 1, "disagree": 0}, "mean_difference": -0.575, "mean_absolute_difference_as_percent_of_the_mean_size": 12.1, "mean_absolute_difference_in_changes_between_members_as_percent_of_their_mean_size": 8.9}, "HSE06 against r²SCAN+rVV10": {"on_each_member's_sign": {"agree": 2, "disagree": 0}, "on_each_pair's_order": {"agree": 1, "disagree": 0}, "mean_difference": 1.32, "mean_absolute_difference_as_percent_of_the_mean_size": 27.7, "mean_absolute_difference_in_changes_between_members_as_percent_of_their_mean_size": 16.1}, "dielectric-dependent hybrid against r²SCAN+rVV10": {"on_each_member's_sign": {"agree": 2, "disagree": 0}, "on_each_pair's_order": {"agree": 1, "disagree": 0}, "mean_difference": 1.56, "mean_absolute_difference_as_percent_of_the_mean_size": 33.0, "mean_absolute_difference_in_changes_between_members_as_percent_of_their_mean_size": 5.4}}}]}